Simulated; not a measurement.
{"formula": "MgMnUO6", "space_group": "P4_2nm", "property": "electric field gradients and quadrupole couplings", "method": {"name": "r²SCAN+U (U = 1.7 eV on Mn and 1 eV on uranium)", "program": "dft", "known_error": "In our tests on 74 crystals, none a known magnet or with a U, 83 quadrupole couplings lay typically 10% from the measured ones, but small ones can be far off, and in four salts with nearly degenerate d orbitals Fe's Mössbauer splittings were mostly 1.6 to 3 times too large."}, "notes": ["The gradients are for atoms at rest. Vzz is the tensor's principal value of largest size. A coupling is the size of eQVzz/h, for the isotope's tabulated quadrupole moment Q (Stone, IAEA, INDC(NDS)-0833, 2021). A site's number counts its element's sites in the structure's order.", "Spin–orbit coupling is left out, which can move the gradients at and beside U. In our tests it moved some heavy elements' by next to nothing, and Bi's in Bi₂Se₃ by over half.", "The gradients are those of the magnetic state, whose order, uneven filling of the orbitals or slight distortion can give a site a gradient or an asymmetry that the structure's symmetry forbids. Where it makes a site's atoms differ, the largest is given. An NQR line leaves out the hyperfine field of that order, which would split it.", "The remaining notes are on the crystal's structure and ground state.", "In our tests on oxides, the gap in r²SCAN with a U missed measured ones by 0.5 eV on average, and was about as often too wide as too narrow.", "r²SCAN+U can choose the wrong magnetic order, or give one to a crystal that really has none."], "structure": {"cell": {"a": 4.702, "c": 9.292}, "sites": [["Mg", "2a", 0, 0, 0], ["Mn", "2a", 0, 0, 0.3298], ["U", "2a", 0, 0, 0.6653], ["O", "4c", 0.187, 0.187, 0.4863], ["O", "4c", 0.1863, 0.1863, 0.1756], ["O", "4c", 0.2096, 0.2096, 0.8297]], "relaxed_in": "r²SCAN+U (U = 1.7 eV on Mn and 1 eV on uranium)", "starting_structure": "a calculated one from the Alexandria database"}, "values": {"sites": {"Mg": {"Vzz_1e21_V_per_m2": -0.59, "asymmetry": 0.42, "isotope": "25Mg", "quadrupole_coupling_size_MHz": 2.82, "highest_NQR_line_MHz": 0.817}, "Mn": {"Vzz_1e21_V_per_m2": 1.96, "asymmetry": 0.37, "Vzz_axis": "at right angles to c (towards a neighbouring O)", "isotope": "55Mn", "quadrupole_coupling_size_MHz": 15.6, "highest_NQR_line_MHz": 4.56}, "U": {"Vzz_1e21_V_per_m2": null}, "O1": {"Vzz_1e21_V_per_m2": 6.05, "asymmetry": 0.8, "isotope": "17O", "quadrupole_coupling_size_MHz": 3.74, "highest_NQR_line_MHz": 1.02}, "O2": {"Vzz_1e21_V_per_m2": 6.76, "asymmetry": 0.33, "isotope": "17O", "quadrupole_coupling_size_MHz": 4.18, "highest_NQR_line_MHz": 1.23}, "O3": {"Vzz_1e21_V_per_m2": 7.26, "asymmetry": 0.45, "isotope": "17O", "quadrupole_coupling_size_MHz": 4.49, "highest_NQR_line_MHz": 1.3}}}, "ground_state": {"method": "r²SCAN+U", "program": "dft", "energy_above_hull_meV_per_atom": 45, "magnetic_order": "ferromagnetic"}, "notes_on_the_results": {"notes": ["In 10²¹ V/m², Vzz comes out as +43.5 (asymmetry 0.05) at U. That isn't given as a value, since the f shell may be partly filled, and this calculation can't be relied on for which of its orbitals are filled.", "By Löwdin's projections, Mn's d orbitals hold 4.94 electrons, and dxy + dx²−y² − (dxz + dyz)/2 − dz² is +0.03, with z along the axis of Vzz. These counts move charge from anions to cations, so they compare only between sites with like neighbours, and to about 0.03 electron. A positive imbalance makes Vzz more positive, but uneven p orbitals, which aren't counted, often outweigh it."]}, "run_times": {"this_property": ["r²SCAN+U single point with electric field gradients (18 atoms, 196 k-points, spin-polarised): 1.8 min on 4 vCPUs (Intel Xeon).", "r²SCAN+U single point (18 atoms, 196 k-points, spin-polarised): 2.0 min on 4 vCPUs (Intel Xeon).", "Together these used 15 vCPU-minutes."]}}